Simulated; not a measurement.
{"material": "VRh on SiGe(001)", "family": "metallic compounds on silicon and germanium", "design": {"semiconductor": "SiGe", "face": "(001)", "contact": "VRh"}, "name": "VRh on SiGe(001)", "semiconductor": "SiGe", "semiconductor_face": "(001)", "contact": "VRh", "contact_structure": "relaxed from COD 1523175", "contact_space_group": "P4/mmm", "spin": "none, so any magnetic order is left out", "terminating_element": null, "segregated_element": null, "method": "Periodic cells of alternating semiconductor and contact, each with two interfaces and its own orientation of the contact, which takes the strain. The learned potential PET-MAD chose each cell's endings and arrangement. Our DFT code then relaxed all but the semiconductor's middle in r²SCAN (PAW, 480 eV). A barrier joins r²SCAN's Fermi level to the bulk's HSE06 band edges through the electrostatic potential in that middle, with spin–orbit coupling in the valence edge. It and the interface energy are means of the cell's two interfaces. The interface energy is against the bulk semiconductor and a bulk supercell of the strained contact that is free to distort, at the chemical potentials given, which are in the middle of any range that is left free, and against the pure element for any added atoms. That supercell has the area in which the cell was searched, and is at least 8 Å thick. The interface energy with no reservoir has each cell at the potentials that favour it least, of those that the two crystals allow. A relaxation has settled once its forces are under 0.12 eV/Å and the next step promises under 0.03 eV, or once they are under 0.35 eV/Å and two steps have gained under 0.03 eV.", "check_against_measurements": {"summary": "This method failed its comparison with measurements on such contacts. Against published barriers of 12 compound contacts on Si and Ge, half of them sputtered nitrides and most with one reading, it was 0.30 eV off (root mean square). The difference between two contacts was 0.36 eV off, which is worse than the 0.26 eV of predicting none, and had the right sign in only 7 of 18 pairs that differ by 0.2 eV or more. Three of the nitrides, including the worst miss, had an amorphous layer at the interface, which the calculation lacks, but it fails without them too. SiGe and interface energies are unchecked. So these values are this method's, and aren't known to be a real contact's.", "properties": {}}, "notes": ["every interface is clean and at 0 K; the search lets the outer 3 to 4 Å of each crystal mix, which for a reactive metal can take up most or all of the contact, as that may be only 11 Å thick", "the search is short and can miss the lowest arrangement, and the barriers have no image lowering or band bending", "the k-mesh is shifted to leave out the zone's centre, so states at a band's very edge aren't sampled; a negative barrier means that the Fermi level lies in the band, and its size is rough", "VASP supplied the band edges' small steps from the k-mesh to the true extrema, and the spin–orbit shift", "SiGe is an ordered crystal, which stands for the alloy with equal parts"], "caution": "Some of these results are doubtful; see the notes after them.", "electron_barrier_eV": 0.69, "hole_barrier_eV": 0.35, "hse06_band_gap_eV": 1.03, "interface_energy_J_per_m2": -0.04, "interface_energy_with_no_reservoir_J_per_m2": 0.4, "values_are": "means over the cells", "cells_without_a_result": 0, "barrier_standard_error_eV": 0.08, "barrier_standard_error_is": "from the 0.14 eV by which such a contact's cells usually scatter", "chemical_potentials_against_the_elements_eV": {"Si": 0.01, "Ge": 0.01, "V": -0.4, "Rh": -0.4}, "cells": [{"contact_face": "(001)", "contact_strains_percent": [2.0, 2.0], "area_angstrom2": 61.5, "formula": "Ge32Rh43Si36V32", "electron_barrier_eV": 0.68, "hole_barrier_eV": 0.35, "interface_energy_J_per_m2": -0.0, "depth_of_the_deepest_atom_whose_bonding_differs_from_the_bulks_angstrom": 4.1, "k_mesh": [4, 4, 1], "largest_force_eV_per_angstrom": 0.097, "relaxation_settled": true, "thickest_mixed_layer_angstrom": 0.9, "contact_atoms": 75, "contact_atoms_over_3.6_angstrom_from_the_semiconductors": 48, "structure_from_the_learned_potential": {"lattice_angstrom": [[7.841, 0.0, 0.0], [0.0, 7.841, 0.0], [-2.259, 1.816, 39.326]], "species": ["V", "V", "V", "V", "V", "V", "V", "V", "Rh", "Rh", "Rh", "Rh", "Rh", "Rh", "Rh", "Rh", "Si", "Si", "Si", "Si", "Rh", "Ge", "Ge", "Ge", "Ge", "Si", "Si", "Si", "Si", "Ge", "Ge", "Ge", "Ge", "Si", "Si", "Si", "Si", "Ge", "Ge", "Ge", "Ge", "Si", "Si", "Si", "Si", "Ge", "Ge", "Ge", "Ge", "Si", "Si", "Si", "Si", "Ge", "Ge", "Ge", "Ge", "Si", "Si", "Si", "Si", "Ge", "Ge", "Ge", "Ge", "Si", "Si", "Si", "Si", "Ge", "Ge", "Ge", "Ge", "Si", "Si", "Si", "Si", "Ge", "Ge", "Ge", "Ge", "Rh", "Rh", "Si", "Si", "Si", "Si", "Rh", "Rh", "Rh", "Rh", "Rh", "Rh", "Rh", "Rh", "V", "V", "V", "V", "V", "V", "V", "V", "Rh", "Rh", "Rh", "Rh", "Rh", "Rh", "Rh", "Rh", "V", "V", "V", "V", "V", "V", "V", "V", "Rh", "Rh", "Rh", "Rh", "Rh", "Rh", "Rh", "Rh", "V", "V", "V", "V", "V", "V", "V", "V", "Rh", "Rh", "Rh", "Rh", "Rh", "Rh", "Rh", "Rh"], "cartesian_positions_angstrom": [[6.337, 1.955, -15.01], [3.875, 7.68, -15.046], [3.878, 4.089, -15.043], [0.446, 7.78, -14.991], [0.45, 3.984, -14.989], [6.252, 5.891, -14.896], [1.95, 1.959, -14.959], [2.1, 5.886, -14.906], [4.179, 1.963, -13.716], [6.102, 0.011, -13.424], [6.103, 3.915, -13.439], [4.11, 5.888, -13.171], [0.16, 1.962, -13.133], [0.239, 5.885, -13.053], [2.184, 0.115, -13.002], [2.184, 3.814, -13.002], [4.303, 7.848, -11.861], [4.308, 3.923, -11.87], [0.044, 0.026, -11.778], [0.042, 3.901, -11.783], [5.456, 1.966, -11.322], [2.782, 1.966, -11.317], [4.017, 5.882, -10.428], [0.028, 5.883, -10.355], [7.718, 1.966, -10.193], [2.032, 5.884, -9.079], [1.962, 1.966, -9.048], [5.91, 5.885, -8.996], [5.62, 1.966, -9.006], [1.99, 3.936, -7.66], [1.992, 7.832, -7.662], [5.862, 3.911, -7.627], [5.862, 0.017, -7.629], [3.922, 3.927, -6.231], [3.922, -0.003, -6.231], [0.004, 3.915, -6.262], [0.005, 0.008, -6.262], [3.921, 5.881, -4.852], [3.921, 1.96, -4.852], [0.0, 5.881, -4.852], [0.0, 1.96, -4.852], [5.881, 1.96, -3.465], [5.881, 5.881, -3.465], [1.96, 1.96, -3.465], [1.96, 5.881, -3.465], [5.881, 3.921, -2.079], [5.881, 0.0, -2.079], [1.96, 3.921, -2.079], [1.96, 0.0, -2.079], [0.0, 0.0, -0.693], [0.0, 3.921, -0.693], [3.921, 0.0, -0.693], [3.921, 3.921, -0.693], [0.0, 1.96, 0.693], [0.0, 5.881, 0.693], [3.921, 1.96, 0.693], [3.921, 5.881, 0.693], [1.96, 5.881, 2.079], [1.96, 1.96, 2.079], [5.881, 5.881, 2.079], [5.881, 1.96, 2.079], [1.96, 0.0, 3.465], [1.96, 3.921, 3.465], [5.881, 0.0, 3.465], [5.881, 3.921, 3.465], [3.921, 3.921, 4.852], [3.921, 0.0, 4.852], [7.841, 3.921, 4.852], [7.841, 0.0, 4.852], [3.896, 5.835, 6.248], [3.955, 1.998, 6.237], [7.837, 5.887, 6.269], [7.808, 1.954, 6.238], [1.953, 2.071, 7.571], [5.855, 5.833, 7.649], [5.893, 1.944, 7.698], [1.932, 5.847, 7.694], [2.664, 0.105, 8.611], [5.296, 7.678, 9.03], [5.691, 3.986, 9.121], [1.824, 3.829, 9.162], [6.452, 1.726, 9.995], [1.669, 6.27, 10.102], [3.759, 3.789, 10.589], [7.736, 3.736, 10.672], [0.01, 7.781, 10.78], [3.508, 7.655, 10.869], [5.698, 7.661, 11.861], [5.732, 3.782, 11.928], [3.767, 1.833, 12.003], [1.825, 3.764, 12.038], [3.743, 5.676, 12.071], [7.729, 5.712, 12.195], [7.698, 1.821, 12.397], [1.79, 7.684, 12.51], [5.525, 1.854, 13.785], [5.588, 5.691, 13.811], [2.043, 1.987, 13.831], [2.001, 5.555, 13.852], [3.891, 3.788, 13.9], [7.531, 3.852, 13.828], [4.021, 7.662, 13.905], [7.416, 7.627, 13.859], [5.766, 3.774, 15.682], [3.809, 1.824, 15.762], [5.739, 7.688, 15.753], [3.802, 5.723, 15.789], [1.841, 3.776, 15.662], [7.706, 1.82, 15.38], [1.818, 7.696, 15.384], [7.705, 5.727, 15.477], [3.81, 3.763, 17.349], [1.592, 1.738, 17.312], [3.57, 7.706, 17.306], [1.604, 5.823, 17.336], [7.741, 3.747, 17.371], [6.037, 1.83, 17.367], [7.833, 7.714, 17.342], [6.022, 5.712, 17.393], [5.792, 3.775, 19.161], [3.808, 1.817, 18.885], [5.743, 7.698, 18.99], [3.806, 5.733, 18.881], [1.864, 3.775, 19.015], [7.735, 1.815, 19.312], [1.835, 7.7, 19.206], [7.732, 5.738, 19.308], [3.734, 3.781, 20.854], [2.114, 1.902, 20.866], [3.832, 7.691, 20.824], [2.111, 5.65, 20.867], [7.921, 3.781, 20.877], [5.503, 1.806, 20.81], [7.676, 7.693, 20.83], [5.497, 5.75, 20.811], [5.806, 3.778, 22.46], [3.831, 1.8, 22.779], [5.782, 7.699, 22.531], [3.832, 5.757, 22.789], [1.874, 3.779, 22.769], [7.736, 1.804, 22.405], [1.844, 7.699, 22.504], [7.734, 5.752, 22.412]]}, "structure_relaxed_in_r2scan": {"lattice_angstrom": [[7.841, 0.0, 0.0], [0.0, 7.841, 0.0], [-2.278, 1.806, 39.342]], "species": ["V", "V", "V", "V", "V", "V", "V", "V", "Rh", "Rh", "Rh", "Rh", "Rh", "Rh", "Rh", "Rh", "Si", "Si", "Si", "Si", "Rh", "Ge", "Ge", "Ge", "Ge", "Si", "Si", "Si", "Si", "Ge", "Ge", "Ge", "Ge", "Si", "Si", "Si", "Si", "Ge", "Ge", "Ge", "Ge", "Si", "Si", "Si", "Si", "Ge", "Ge", "Ge", "Ge", "Si", "Si", "Si", "Si", "Ge", "Ge", "Ge", "Ge", "Si", "Si", "Si", "Si", "Ge", "Ge", "Ge", "Ge", "Si", "Si", "Si", "Si", "Ge", "Ge", "Ge", "Ge", "Si", "Si", "Si", "Si", "Ge", "Ge", "Ge", "Ge", "Rh", "Rh", "Si", "Si", "Si", "Si", "Rh", "Rh", "Rh", "Rh", "Rh", "Rh", "Rh", "Rh", "V", "V", "V", "V", "V", "V", "V", "V", "Rh", "Rh", "Rh", "Rh", "Rh", "Rh", "Rh", "Rh", "V", "V", "V", "V", "V", "V", "V", "V", "Rh", "Rh", "Rh", "Rh", "Rh", "Rh", "Rh", "Rh", "V", "V", "V", "V", "V", "V", "V", "V", "Rh", "Rh", "Rh", "Rh", "Rh", "Rh", "Rh", "Rh"], "cartesian_positions_angstrom": [[6.34, 1.955, -14.987], [3.87, 7.682, -15.016], [3.869, 4.084, -15.014], [0.467, 7.793, -14.96], [0.472, 3.975, -14.96], [6.274, 5.89, -14.884], [1.978, 1.96, -14.945], [2.094, 5.884, -14.862], [4.183, 1.963, -13.692], [6.099, 0.004, -13.43], [6.098, 3.921, -13.443], [4.117, 5.884, -13.17], [0.158, 1.963, -13.146], [0.213, 5.883, -13.064], [2.194, 0.12, -13.002], [2.194, 3.806, -13.002], [4.332, 7.845, -11.841], [4.336, 3.924, -11.845], [0.036, 0.033, -11.774], [0.029, 3.891, -11.777], [5.49, 1.964, -11.331], [2.792, 1.964, -11.338], [4.02, 5.883, -10.423], [0.04, 5.881, -10.366], [7.713, 1.96, -10.19], [2.035, 5.881, -9.074], [1.988, 1.962, -9.038], [5.918, 5.882, -8.985], [5.526, 1.962, -9.015], [1.988, 3.936, -7.659], [1.988, 7.827, -7.66], [5.863, 3.898, -7.634], [5.863, 0.025, -7.634], [3.923, 3.929, -6.23], [3.922, -0.008, -6.23], [0.006, 3.912, -6.262], [0.006, 0.009, -6.262], [3.921, 5.881, -4.852], [3.921, 1.96, -4.852], [0.0, 5.881, -4.852], [0.0, 1.96, -4.852], [5.881, 1.96, -3.465], [5.881, 5.881, -3.465], [1.96, 1.96, -3.465], [1.96, 5.881, -3.465], [5.881, 3.921, -2.079], [5.881, 0.0, -2.079], [1.96, 3.921, -2.079], [1.96, 0.0, -2.079], [0.0, 0.0, -0.693], [0.0, 3.921, -0.693], [3.921, 0.0, -0.693], [3.921, 3.921, -0.693], [0.0, 1.96, 0.693], [0.0, 5.881, 0.693], [3.921, 1.96, 0.693], [3.921, 5.881, 0.693], [1.96, 5.881, 2.079], [1.96, 1.96, 2.079], [5.881, 5.881, 2.079], [5.881, 1.96, 2.079], [1.96, 0.0, 3.465], [1.96, 3.921, 3.465], [5.881, 0.0, 3.465], [5.881, 3.921, 3.465], [3.921, 3.921, 4.852], [3.921, 0.0, 4.852], [7.841, 3.921, 4.852], [7.841, 0.0, 4.852], [3.912, 5.834, 6.261], [3.962, 1.998, 6.243], [7.818, 5.894, 6.271], [7.83, 1.959, 6.231], [1.964, 2.098, 7.585], [5.853, 5.847, 7.687], [5.917, 1.963, 7.668], [1.93, 5.904, 7.66], [2.662, 0.123, 8.622], [5.293, 7.744, 9.009], [5.635, 3.941, 9.118], [1.801, 3.873, 9.204], [6.611, 1.704, 9.942], [1.672, 6.248, 10.083], [3.759, 3.77, 10.599], [7.709, 3.769, 10.706], [0.0, 7.734, 10.779], [3.546, 7.654, 10.871], [5.706, 7.689, 11.891], [5.716, 3.762, 11.959], [3.73, 1.828, 12.01], [1.818, 3.77, 12.067], [3.734, 5.668, 12.053], [7.727, 5.71, 12.219], [7.702, 1.813, 12.393], [1.786, 7.649, 12.478], [5.527, 1.843, 13.776], [5.565, 5.685, 13.774], [2.047, 1.958, 13.813], [2.011, 5.571, 13.849], [3.901, 3.77, 13.913], [7.527, 3.818, 13.821], [4.0, 7.671, 13.882], [7.405, 7.645, 13.845], [5.756, 3.769, 15.685], [3.796, 1.81, 15.771], [5.731, 7.683, 15.765], [3.794, 5.722, 15.776], [1.84, 3.764, 15.627], [7.711, 1.815, 15.389], [1.81, 7.689, 15.409], [7.705, 5.72, 15.452], [3.776, 3.763, 17.349], [1.554, 1.768, 17.334], [3.562, 7.69, 17.322], [1.565, 5.776, 17.339], [7.76, 3.756, 17.377], [6.06, 1.844, 17.372], [7.845, 7.7, 17.352], [6.047, 5.683, 17.387], [5.787, 3.765, 19.184], [3.809, 1.81, 18.883], [5.742, 7.689, 18.968], [3.808, 5.726, 18.886], [1.859, 3.767, 19.074], [7.724, 1.81, 19.331], [1.831, 7.69, 19.206], [7.723, 5.725, 19.33], [3.745, 3.772, 20.877], [2.148, 1.877, 20.885], [3.832, 7.685, 20.846], [2.149, 5.661, 20.888], [7.889, 3.77, 20.902], [5.468, 1.769, 20.838], [7.67, 7.687, 20.849], [5.465, 5.768, 20.84], [5.806, 3.768, 22.484], [3.824, 1.79, 22.81], [5.788, 7.689, 22.564], [3.825, 5.747, 22.821], [1.873, 3.768, 22.78], [7.735, 1.8, 22.426], [1.826, 7.689, 22.538], [7.735, 5.738, 22.428]]}}, {"contact_face": "(001)", "contact_strains_percent": [2.0, 2.0], "area_angstrom2": 76.9, "formula": "Ge44Rh50Si46V40", "electron_barrier_eV": 0.72, "hole_barrier_eV": 0.32, "interface_energy_J_per_m2": -0.0, "rough_electron_barriers_at_the_semiconductors_upper_and_lower_faces_from_the_field_in_its_middle_eV": [0.66, 0.77], "depth_of_the_deepest_atom_whose_bonding_differs_from_the_bulks_angstrom": 4.0, "k_mesh": [4, 4, 1], "largest_force_eV_per_angstrom": 0.042, "relaxation_settled": true, "thickest_mixed_layer_angstrom": 1.9, "contact_atoms": 90, "contact_atoms_over_3.6_angstrom_from_the_semiconductors": 51, "structure_from_the_learned_potential": {"lattice_angstrom": [[3.921, 7.841, 0.0], [-7.841, 3.921, 0.0], [3.527, -2.196, 39.616]], "species": ["V", "V", "V", "V", "V", "V", "V", "V", "V", "V", "Si", "Rh", "Rh", "Rh", "Si", "Rh", "Rh", "Si", "Rh", "Rh", "Rh", "Si", "Si", "Rh", "Si", "Ge", "Ge", "Ge", "Ge", "Ge", "Si", "Si", "Si", "Si", "Si", "Ge", "Ge", "Ge", "Ge", "Ge", "Si", "Si", "Si", "Si", "Si", "Ge", "Ge", "Ge", "Ge", "Ge", "Si", "Si", "Si", "Si", "Si", "Ge", "Ge", "Ge", "Ge", "Ge", "Si", "Si", "Si", "Si", "Si", "Ge", "Ge", "Ge", "Ge", "Ge", "Si", "Si", "Si", "Si", "Si", "Ge", "Ge", "Ge", "Ge", "Ge", "Si", "Si", "Si", "Si", "Si", "Ge", "Ge", "Ge", "Ge", "Ge", "Si", "Si", "Si", "Si", "Si", "Ge", "Ge", "Ge", "Ge", "Ge", "Rh", "Ge", "Ge", "Ge", "Ge", "Si", "Si", "Si", "Si", "Si", "Rh", "Rh", "Rh", "Rh", "Rh", "Rh", "Rh", "Rh", "Rh", "Rh", "V", "V", "V", "V", "V", "V", "V", "V", "V", "V", "Rh", "Rh", "Rh", "Rh", "Rh", "Rh", "Rh", "Rh", "Rh", "Rh", "V", "V", "V", "V", "V", "V", "V", "V", "V", "V", "Rh", "Rh", "Rh", "Rh", "Rh", "Rh", "Rh", "Rh", "Rh", "Rh", "V", "V", "V", "V", "V", "V", "V", "V", "V", "V", "Rh", "Rh", "Rh", "Rh", "Rh", "Rh", "Rh", "Rh", "Rh", "Rh"], "cartesian_positions_angstrom": [[-0.337, 6.884, -14.851], [-3.847, 7.474, -14.711], [-1.427, 1.479, -14.834], [-6.769, 5.3, -14.738], [-3.196, 10.361, -14.552], [-4.005, 4.65, -14.657], [2.098, 6.688, -14.589], [-0.988, 4.01, -14.733], [1.534, 3.925, -14.628], [-4.012, 2.195, -14.485], [-1.785, 8.43, -13.591], [-2.25, 6.037, -13.342], [0.411, 5.43, -12.851], [-4.626, 9.107, -12.701], [-5.88, 3.988, -12.874], [-4.971, 6.271, -12.751], [-0.492, 0.07, -12.669], [-2.252, 2.091, -12.687], [0.066, 2.688, -12.612], [0.32, 8.074, -12.38], [-3.673, 3.852, -11.986], [-1.418, 4.369, -11.849], [-3.139, 7.532, -11.672], [-2.04, 9.712, -11.614], [1.663, 3.982, -11.434], [0.062, 6.378, -10.521], [-4.148, 10.508, -10.526], [-3.767, 1.881, -10.44], [-0.062, 1.497, -10.395], [-3.965, 5.628, -10.318], [1.927, 5.914, -9.044], [-1.894, 5.922, -9.11], [-2.005, 9.841, -9.134], [-5.952, 5.842, -9.016], [-1.925, 1.897, -8.935], [-1.994, 7.879, -7.704], [-1.911, 3.948, -7.673], [1.956, 3.92, -7.663], [-5.858, 3.895, -7.631], [1.937, 7.805, -7.543], [-0.057, 7.848, -6.241], [-3.886, 3.922, -6.26], [-3.923, 7.844, -6.262], [0.019, -0.012, -6.23], [0.013, 3.929, -6.246], [-3.921, 1.96, -4.852], [-3.921, 5.881, -4.852], [-3.921, 9.802, -4.852], [0.0, 1.96, -4.852], [0.0, 5.881, -4.852], [1.96, 5.881, -3.465], [-1.96, 1.96, -3.465], [-1.96, 5.881, -3.465], [-1.96, 9.802, -3.465], [-5.881, 5.881, -3.465], [1.96, 7.841, -2.079], [-1.96, 3.921, -2.079], [-1.96, 7.841, -2.079], [-5.881, 3.921, -2.079], [1.96, 3.921, -2.079], [-3.921, 7.841, -0.693], [0.0, 0.0, -0.693], [0.0, 3.921, -0.693], [0.0, 7.841, -0.693], [-3.921, 3.921, -0.693], [-3.921, 9.802, 0.693], [0.0, 1.96, 0.693], [0.0, 5.881, 0.693], [-3.921, 1.96, 0.693], [-3.921, 5.881, 0.693], [-1.96, 5.881, 2.079], [-1.96, 9.802, 2.079], [-5.881, 5.881, 2.079], [1.96, 5.881, 2.079], [-1.96, 1.96, 2.079], [-1.96, 7.841, 3.465], [-5.881, 3.921, 3.465], [1.96, 3.921, 3.465], [1.96, 7.841, 3.465], [-1.96, 3.921, 3.465], [0.0, 3.921, 4.852], [0.0, 7.841, 4.852], [-3.921, 3.921, 4.852], [-3.921, 7.841, 4.852], [0.0, 0.0, 4.852], [-0.046, 5.855, 6.3], [-3.91, 1.921, 6.191], [-3.932, 5.878, 6.245], [-3.95, 9.842, 6.175], [0.07, 1.982, 6.324], [-1.98, 9.825, 7.519], [-1.969, 1.935, 7.609], [1.975, 5.852, 7.616], [-2.034, 5.823, 7.725], [-5.802, 5.909, 7.821], [-2.535, 7.916, 8.802], [-5.224, 3.823, 8.886], [-5.017, 7.971, 8.921], [-2.712, 3.785, 8.949], [2.066, 7.81, 8.941], [-5.588, 5.973, 10.432], [0.437, 7.95, 10.81], [-0.078, 5.105, 10.888], [-3.092, 5.729, 11.091], [-0.097, 2.477, 11.066], [3.204, 7.618, 11.096], [-2.325, 8.292, 11.137], [-5.784, 3.568, 11.238], [-5.201, 8.426, 11.318], [-2.908, 3.09, 11.289], [-3.481, 9.924, 12.325], [-0.702, 9.585, 12.318], [1.608, 6.377, 12.46], [-1.131, 6.773, 12.489], [-1.889, 1.316, 12.493], [-7.017, 4.805, 12.901], [-3.854, 7.241, 12.943], [-4.24, 4.436, 12.914], [-1.487, 4.058, 12.902], [1.2, 3.663, 13.013], [0.447, 7.982, 14.467], [-2.06, 8.412, 14.441], [2.979, 7.555, 14.461], [-5.822, 2.968, 14.417], [-5.026, 9.06, 14.452], [-3.174, 2.619, 14.485], [0.135, 5.507, 14.524], [-2.409, 5.738, 14.496], [-0.617, 2.364, 14.517], [-5.44, 5.996, 14.463], [-3.864, 7.221, 15.998], [-4.25, 4.449, 15.994], [-0.751, 9.553, 16.433], [-1.12, 6.801, 16.426], [1.226, 3.662, 15.979], [-6.993, 4.806, 16.01], [-3.46, 9.942, 16.212], [-1.522, 4.058, 16.142], [-1.907, 1.324, 16.428], [1.657, 6.415, 16.431], [-5.424, 6.012, 17.935], [-5.828, 3.519, 17.964], [-2.567, 8.329, 17.969], [-2.933, 5.63, 17.94], [-0.105, 2.481, 17.906], [3.471, 7.625, 17.971], [-5.014, 8.526, 17.924], [-3.118, 3.176, 17.948], [0.458, 7.98, 17.959], [0.073, 4.966, 17.891], [-3.889, 7.219, 19.907], [-4.246, 4.49, 19.92], [-0.743, 9.565, 19.454], [-1.119, 6.777, 19.451], [1.22, 3.667, 19.776], [-7.007, 4.847, 19.914], [-3.489, 9.942, 19.747], [-1.489, 4.063, 19.681], [-1.891, 1.336, 19.469], [1.643, 6.387, 19.468], [-5.555, 6.178, 21.54], [-5.788, 3.12, 21.39], [-2.077, 8.374, 21.344], [-2.422, 5.683, 21.378], [-0.473, 2.525, 21.468], [2.941, 7.554, 21.433], [-5.216, 8.948, 21.506], [-2.998, 2.659, 21.352], [0.481, 7.923, 21.354], [0.16, 5.384, 21.463], [-3.802, 7.196, 22.977], [-4.231, 4.464, 22.913], [-0.68, 9.524, 23.139], [-1.091, 6.862, 23.234], [1.233, 3.678, 23.407], [-7.036, 4.832, 23.051], [-3.441, 9.953, 23.07], [-1.53, 4.08, 23.115], [-1.924, 1.308, 23.285], [1.665, 6.446, 23.494]]}, "structure_relaxed_in_r2scan": {"lattice_angstrom": [[3.921, 7.841, 0.0], [-7.841, 3.921, 0.0], [3.498, -2.094, 39.659]], "species": ["V", "V", "V", "V", "V", "V", "V", "V", "V", "V", "Si", "Rh", "Rh", "Rh", "Si", "Rh", "Rh", "Si", "Rh", "Rh", "Rh", "Si", "Si", "Rh", "Si", "Ge", "Ge", "Ge", "Ge", "Ge", "Si", "Si", "Si", "Si", "Si", "Ge", "Ge", "Ge", "Ge", "Ge", "Si", "Si", "Si", "Si", "Si", "Ge", "Ge", "Ge", "Ge", "Ge", "Si", "Si", "Si", "Si", "Si", "Ge", "Ge", "Ge", "Ge", "Ge", "Si", "Si", "Si", "Si", "Si", "Ge", "Ge", "Ge", "Ge", "Ge", "Si", "Si", "Si", "Si", "Si", "Ge", "Ge", "Ge", "Ge", "Ge", "Si", "Si", "Si", "Si", "Si", "Ge", "Ge", "Ge", "Ge", "Ge", "Si", "Si", "Si", "Si", "Si", "Ge", "Ge", "Ge", "Ge", "Ge", "Rh", "Ge", "Ge", "Ge", "Ge", "Si", "Si", "Si", "Si", "Si", "Rh", "Rh", "Rh", "Rh", "Rh", "Rh", "Rh", "Rh", "Rh", "Rh", "V", "V", "V", "V", "V", "V", "V", "V", "V", "V", "Rh", "Rh", "Rh", "Rh", "Rh", "Rh", "Rh", "Rh", "Rh", "Rh", "V", "V", "V", "V", "V", "V", "V", "V", "V", "V", "Rh", "Rh", "Rh", "Rh", "Rh", "Rh", "Rh", "Rh", "Rh", "Rh", "V", "V", "V", "V", "V", "V", "V", "V", "V", "V", "Rh", "Rh", "Rh", "Rh", "Rh", "Rh", "Rh", "Rh", "Rh", "Rh"], "cartesian_positions_angstrom": [[-0.271, 6.735, -14.856], [-3.796, 7.404, -14.693], [-1.354, 1.428, -14.85], [-6.716, 5.206, -14.757], [-3.175, 10.221, -14.508], [-3.949, 4.534, -14.675], [2.163, 6.567, -14.52], [-0.947, 3.955, -14.723], [1.569, 3.87, -14.599], [-3.937, 2.045, -14.538], [-1.713, 8.315, -13.587], [-2.247, 5.908, -13.36], [0.405, 5.318, -12.826], [-4.65, 8.985, -12.648], [-5.88, 3.898, -12.86], [-4.948, 6.166, -12.751], [-0.454, -0.058, -12.631], [-2.253, 1.934, -12.664], [0.076, 2.551, -12.67], [0.309, 7.941, -12.352], [-3.671, 3.765, -12.004], [-1.407, 4.227, -11.894], [-3.089, 7.44, -11.742], [-2.003, 9.631, -11.646], [1.639, 3.826, -11.425], [0.073, 6.249, -10.486], [-4.124, 10.36, -10.49], [-3.779, 1.788, -10.424], [-0.052, 1.468, -10.406], [-3.951, 5.537, -10.321], [1.922, 5.925, -8.979], [-1.9, 5.904, -9.075], [-2.036, 9.831, -9.112], [-5.94, 5.854, -9.025], [-1.918, 1.896, -8.938], [-2.003, 7.869, -7.685], [-1.917, 3.933, -7.653], [1.965, 3.918, -7.645], [-5.857, 3.899, -7.631], [1.942, 7.819, -7.519], [-0.056, 7.853, -6.232], [-3.893, 3.92, -6.251], [-3.924, 7.84, -6.246], [0.024, -0.007, -6.22], [0.016, 3.925, -6.239], [-3.921, 1.96, -4.852], [-3.921, 5.881, -4.852], [-3.921, 9.802, -4.852], [0.0, 1.96, -4.852], [0.0, 5.881, -4.852], [1.96, 5.881, -3.465], [-1.96, 1.96, -3.465], [-1.96, 5.881, -3.465], [-1.96, 9.802, -3.465], [-5.881, 5.881, -3.465], [1.96, 7.841, -2.079], [-1.96, 3.921, -2.079], [-1.96, 7.841, -2.079], [-5.881, 3.921, -2.079], [1.96, 3.921, -2.079], [-3.921, 7.841, -0.693], [0.0, 0.0, -0.693], [0.0, 3.921, -0.693], [0.0, 7.841, -0.693], [-3.921, 3.921, -0.693], [-3.921, 9.802, 0.693], [0.0, 1.96, 0.693], [0.0, 5.881, 0.693], [-3.921, 1.96, 0.693], [-3.921, 5.881, 0.693], [-1.96, 5.881, 2.079], [-1.96, 9.802, 2.079], [-5.881, 5.881, 2.079], [1.96, 5.881, 2.079], [-1.96, 1.96, 2.079], [-1.96, 7.841, 3.465], [-5.881, 3.921, 3.465], [1.96, 3.921, 3.465], [1.96, 7.841, 3.465], [-1.96, 3.921, 3.465], [0.0, 3.921, 4.852], [0.0, 7.841, 4.852], [-3.921, 3.921, 4.852], [-3.921, 7.841, 4.852], [0.0, 0.0, 4.852], [-0.05, 5.857, 6.287], [-3.897, 1.92, 6.199], [-3.943, 5.882, 6.244], [-3.952, 9.842, 6.177], [0.06, 1.98, 6.302], [-1.976, 9.792, 7.507], [-1.949, 1.942, 7.619], [1.963, 5.864, 7.607], [-2.038, 5.832, 7.71], [-5.827, 5.895, 7.775], [-2.568, 7.903, 8.808], [-5.221, 3.784, 8.84], [-5.043, 7.995, 8.934], [-2.72, 3.806, 8.937], [2.064, 7.818, 8.959], [-5.686, 5.897, 10.202], [0.466, 7.979, 10.854], [-0.063, 5.135, 10.908], [-3.19, 5.747, 11.057], [-0.066, 2.578, 11.087], [3.213, 7.584, 11.094], [-2.315, 8.303, 11.141], [-5.707, 3.532, 11.2], [-5.181, 8.45, 11.295], [-2.866, 3.117, 11.307], [-3.444, 9.936, 12.363], [-0.673, 9.578, 12.373], [1.635, 6.38, 12.497], [-1.116, 6.767, 12.482], [-1.86, 1.324, 12.49], [-6.985, 4.829, 12.711], [-3.837, 7.242, 12.903], [-4.207, 4.43, 12.91], [-1.464, 4.052, 12.978], [1.241, 3.674, 13.002], [0.488, 7.979, 14.45], [-2.09, 8.443, 14.422], [3.1, 7.583, 14.429], [-5.85, 3.029, 14.418], [-4.996, 9.07, 14.459], [-3.16, 2.622, 14.475], [0.167, 5.495, 14.502], [-2.4, 5.772, 14.514], [-0.527, 2.31, 14.519], [-5.448, 5.972, 14.471], [-3.846, 7.233, 16.012], [-4.22, 4.445, 16.014], [-0.722, 9.566, 16.401], [-1.106, 6.818, 16.404], [1.254, 3.672, 15.999], [-6.968, 4.819, 16.096], [-3.431, 9.957, 16.223], [-1.489, 4.05, 16.082], [-1.87, 1.311, 16.406], [1.681, 6.413, 16.419], [-5.394, 6.018, 17.969], [-5.788, 3.482, 18.001], [-2.571, 8.355, 17.99], [-2.873, 5.618, 17.954], [-0.126, 2.501, 17.936], [3.523, 7.6, 18.014], [-5.001, 8.567, 17.944], [-3.06, 3.192, 17.954], [0.484, 7.995, 17.962], [0.073, 4.949, 17.902], [-3.863, 7.211, 19.915], [-4.217, 4.486, 19.954], [-0.71, 9.561, 19.488], [-1.097, 6.792, 19.477], [1.246, 3.673, 19.784], [-6.986, 4.842, 19.936], [-3.489, 9.938, 19.816], [-1.467, 4.069, 19.713], [-1.87, 1.329, 19.521], [1.647, 6.398, 19.504], [-5.557, 6.192, 21.555], [-5.742, 3.078, 21.425], [-2.064, 8.366, 21.38], [-2.383, 5.699, 21.408], [-0.458, 2.538, 21.518], [2.96, 7.571, 21.488], [-5.2, 8.936, 21.542], [-2.96, 2.671, 21.409], [0.482, 7.926, 21.4], [0.169, 5.354, 21.501], [-3.796, 7.199, 23.01], [-4.21, 4.459, 22.942], [-0.668, 9.516, 23.21], [-1.094, 6.865, 23.282], [1.229, 3.682, 23.431], [-7.005, 4.828, 23.084], [-3.423, 9.95, 23.146], [-1.52, 4.095, 23.202], [-1.914, 1.286, 23.354], [1.666, 6.437, 23.548]]}}, {"contact_face": "(111)", "contact_strains_percent": [2.0, -4.5], "area_angstrom2": 61.5, "formula": "Ge32Rh35Si36V29", "electron_barrier_eV": 0.66, "hole_barrier_eV": 0.38, "interface_energy_J_per_m2": -0.12, "depth_of_the_deepest_atom_whose_bonding_differs_from_the_bulks_angstrom": 4.1, "k_mesh": [4, 4, 1], "largest_force_eV_per_angstrom": 0.073, "relaxation_settled": true, "thickest_mixed_layer_angstrom": 1.3, "contact_atoms": 64, "contact_atoms_over_3.6_angstrom_from_the_semiconductors": 31, "structure_from_the_learned_potential": {"lattice_angstrom": [[7.841, 0.0, 0.0], [0.0, 7.841, 0.0], [-2.385, -0.952, 36.805]], "species": ["V", "V", "V", "V", "Rh", "Rh", "Rh", "Rh", "V", "V", "V", "V", "Rh", "Rh", "Rh", "Rh", "Si", "Si", "Si", "Si", "V", "Rh", "Ge", "Ge", "Ge", "Ge", "Si", "Si", "Si", "Si", "Ge", "Ge", "Ge", "Ge", "Si", "Si", "Si", "Si", "Ge", "Ge", "Ge", "Ge", "Si", "Si", "Si", "Si", "Ge", "Ge", "Ge", "Ge", "Si", "Si", "Si", "Si", "Ge", "Ge", "Ge", "Ge", "Si", "Si", "Si", "Si", "Ge", "Ge", "Ge", "Ge", "Si", "Si", "Si", "Si", "Ge", "Ge", "Ge", "Ge", "Si", "Si", "Si", "Si", "Ge", "Ge", "Ge", "Ge", "Rh", "Rh", "Rh", "Si", "Si", "Si", "Si", "Rh", "Rh", "Rh", "V", "V", "V", "V", "Rh", "Rh", "Rh", "Rh", "V", "V", "V", "V", "Rh", "Rh", "Rh", "Rh", "V", "V", "V", "V", "Rh", "Rh", "Rh", "Rh", "V", "V", "V", "V", "Rh", "Rh", "Rh", "Rh", "V", "V", "V", "V", "Rh", "Rh", "Rh", "Rh"], "cartesian_positions_angstrom": [[3.039, 5.601, -15.681], [6.569, 5.585, -15.535], [5.046, 1.666, -15.527], [0.711, 1.685, -15.634], [0.885, 6.907, -14.85], [4.811, 7.136, -14.722], [2.822, 3.015, -14.824], [6.805, 3.244, -14.692], [4.72, 4.699, -14.048], [2.807, 0.767, -13.811], [6.863, 0.795, -14.012], [0.996, 4.691, -13.711], [4.844, 2.309, -12.936], [2.866, 6.158, -12.926], [6.74, 6.268, -12.75], [0.761, 2.318, -12.713], [0.866, 7.58, -12.546], [4.883, 7.78, -12.417], [6.745, 3.826, -12.362], [2.858, 3.612, -12.413], [2.784, 0.957, -11.447], [4.771, 4.692, -11.344], [0.194, 1.485, -10.418], [3.49, 6.586, -10.42], [4.403, 2.497, -10.363], [7.633, 6.662, -10.365], [5.676, 5.792, -9.246], [2.173, 1.864, -9.054], [1.709, 5.972, -9.004], [6.168, 1.947, -8.914], [1.975, 3.918, -7.741], [5.792, 7.756, -7.686], [5.982, 3.969, -7.63], [1.917, 0.004, -7.532], [3.946, 3.926, -6.299], [3.899, -0.008, -6.217], [0.068, 3.932, -6.24], [-0.085, -0.006, -6.242], [3.921, 5.881, -4.852], [3.921, 1.96, -4.852], [0.0, 5.881, -4.852], [0.0, 1.96, -4.852], [5.881, 1.96, -3.465], [5.881, 5.881, -3.465], [1.96, 1.96, -3.465], [1.96, 5.881, -3.465], [5.881, 3.921, -2.079], [5.881, 0.0, -2.079], [1.96, 3.921, -2.079], [1.96, 0.0, -2.079], [0.0, 0.0, -0.693], [0.0, 3.921, -0.693], [3.921, 0.0, -0.693], [3.921, 3.921, -0.693], [0.0, 1.96, 0.693], [0.0, 5.881, 0.693], [3.921, 1.96, 0.693], [3.921, 5.881, 0.693], [1.96, 5.881, 2.079], [1.96, 1.96, 2.079], [5.881, 5.881, 2.079], [5.881, 1.96, 2.079], [1.96, 0.0, 3.465], [1.96, 3.921, 3.465], [5.881, 0.0, 3.465], [5.881, 3.921, 3.465], [3.921, 3.921, 4.852], [3.921, 0.0, 4.852], [7.841, 3.921, 4.852], [7.841, 0.0, 4.852], [3.918, 5.904, 6.242], [3.982, 1.938, 6.231], [7.691, 5.867, 6.25], [7.892, 1.969, 6.274], [1.87, 5.765, 7.508], [2.055, 1.946, 7.624], [5.927, 1.932, 7.67], [5.771, 5.994, 7.83], [1.552, 7.646, 8.886], [6.057, 3.876, 8.994], [2.579, 4.071, 9.041], [6.06, 0.163, 9.337], [2.418, 1.8, 9.98], [4.419, 5.458, 10.023], [0.307, 0.044, 10.972], [0.511, 2.62, 11.088], [2.477, 6.559, 11.012], [4.393, 2.522, 11.076], [6.327, 6.338, 11.254], [6.359, 3.9, 11.398], [4.43, 0.135, 11.347], [2.452, 4.117, 11.554], [0.495, 5.593, 12.436], [6.469, 1.614, 12.449], [2.361, 1.612, 12.648], [4.434, 5.563, 12.716], [0.463, 3.337, 13.416], [6.375, 7.269, 13.437], [2.421, 7.087, 13.337], [4.42, 3.147, 13.354], [6.204, 4.696, 14.27], [4.219, 0.792, 14.113], [2.641, 4.716, 14.182], [0.632, 0.764, 14.265], [2.417, 2.416, 15.186], [4.416, 6.36, 15.215], [6.353, 2.087, 14.97], [0.497, 6.006, 14.959], [6.675, -0.194, 15.972], [0.17, 3.723, 15.948], [2.217, -0.19, 16.005], [4.607, 3.727, 15.996], [4.42, 1.068, 16.69], [6.338, 5.366, 16.956], [0.497, 1.449, 16.965], [2.416, 4.996, 16.715], [0.688, 6.64, 17.727], [2.784, 2.72, 17.702], [4.06, 6.648, 17.726], [6.139, 2.726, 17.716], [6.331, 0.078, 18.468], [0.501, 3.987, 18.457], [2.415, 0.459, 18.729], [4.422, 4.372, 18.728], [2.229, 5.641, 19.423], [4.617, 1.722, 19.436], [6.686, 5.634, 19.445], [0.145, 1.722, 19.469], [0.488, 7.272, 20.449], [2.42, 3.002, 20.223], [4.419, 6.937, 20.241], [6.341, 3.371, 20.498]]}, "structure_relaxed_in_r2scan": {"lattice_angstrom": [[7.841, 0.0, 0.0], [0.0, 7.841, 0.0], [-2.33, -0.873, 36.775]], "species": ["V", "V", "V", "V", "Rh", "Rh", "Rh", "Rh", "V", "V", "V", "V", "Rh", "Rh", "Rh", "Rh", "Si", "Si", "Si", "Si", "V", "Rh", "Ge", "Ge", "Ge", "Ge", "Si", "Si", "Si", "Si", "Ge", "Ge", "Ge", "Ge", "Si", "Si", "Si", "Si", "Ge", "Ge", "Ge", "Ge", "Si", "Si", "Si", "Si", "Ge", "Ge", "Ge", "Ge", "Si", "Si", "Si", "Si", "Ge", "Ge", "Ge", "Ge", "Si", "Si", "Si", "Si", "Ge", "Ge", "Ge", "Ge", "Si", "Si", "Si", "Si", "Ge", "Ge", "Ge", "Ge", "Si", "Si", "Si", "Si", "Ge", "Ge", "Ge", "Ge", "Rh", "Rh", "Rh", "Si", "Si", "Si", "Si", "Rh", "Rh", "Rh", "V", "V", "V", "V", "Rh", "Rh", "Rh", "Rh", "V", "V", "V", "V", "Rh", "Rh", "Rh", "Rh", "V", "V", "V", "V", "Rh", "Rh", "Rh", "Rh", "V", "V", "V", "V", "Rh", "Rh", "Rh", "Rh", "V", "V", "V", "V", "Rh", "Rh", "Rh", "Rh"], "cartesian_positions_angstrom": [[3.014, 5.577, -15.672], [6.518, 5.56, -15.515], [5.013, 1.639, -15.491], [0.68, 1.658, -15.603], [0.871, 6.907, -14.89], [4.751, 7.134, -14.734], [2.779, 3.038, -14.824], [6.766, 3.242, -14.709], [4.708, 4.696, -14.048], [2.806, 0.804, -13.834], [6.79, 0.796, -14.023], [0.97, 4.733, -13.706], [4.816, 2.341, -12.905], [2.852, 6.196, -12.91], [6.722, 6.31, -12.776], [0.77, 2.356, -12.746], [0.832, 7.632, -12.614], [4.842, 7.772, -12.415], [6.723, 3.836, -12.386], [2.832, 3.657, -12.407], [2.738, 0.972, -11.421], [4.75, 4.736, -11.355], [0.218, 1.464, -10.442], [3.488, 6.608, -10.41], [4.407, 2.523, -10.395], [7.67, 6.628, -10.407], [5.713, 5.812, -9.236], [2.174, 1.851, -9.045], [1.73, 5.941, -9.003], [6.163, 1.942, -8.934], [1.991, 3.898, -7.728], [5.792, 7.758, -7.688], [6.002, 3.971, -7.638], [1.92, -0.01, -7.536], [3.961, 3.925, -6.294], [3.898, -0.005, -6.214], [0.078, 3.924, -6.234], [-0.079, -0.008, -6.24], [3.921, 5.881, -4.852], [3.921, 1.96, -4.852], [0.0, 5.881, -4.852], [0.0, 1.96, -4.852], [5.881, 1.96, -3.465], [5.881, 5.881, -3.465], [1.96, 1.96, -3.465], [1.96, 5.881, -3.465], [5.881, 3.921, -2.079], [5.881, 0.0, -2.079], [1.96, 3.921, -2.079], [1.96, 0.0, -2.079], [0.0, 0.0, -0.693], [0.0, 3.921, -0.693], [3.921, 0.0, -0.693], [3.921, 3.921, -0.693], [0.0, 1.96, 0.693], [0.0, 5.881, 0.693], [3.921, 1.96, 0.693], [3.921, 5.881, 0.693], [1.96, 5.881, 2.079], [1.96, 1.96, 2.079], [5.881, 5.881, 2.079], [5.881, 1.96, 2.079], [1.96, 0.0, 3.465], [1.96, 3.921, 3.465], [5.881, 0.0, 3.465], [5.881, 3.921, 3.465], [3.921, 3.921, 4.852], [3.921, 0.0, 4.852], [7.841, 3.921, 4.852], [7.841, 0.0, 4.852], [3.923, 5.9, 6.264], [3.953, 1.927, 6.244], [7.748, 5.871, 6.232], [7.871, 1.968, 6.278], [1.884, 5.765, 7.556], [2.018, 1.911, 7.64], [5.906, 1.916, 7.686], [5.841, 5.968, 7.774], [1.49, 7.671, 8.887], [6.035, 3.875, 9.016], [2.587, 4.04, 9.062], [6.08, 0.099, 9.332], [2.418, 1.777, 10.008], [4.422, 5.448, 10.059], [0.321, 0.037, 11.098], [0.526, 2.637, 11.11], [2.49, 6.587, 10.954], [4.403, 2.519, 11.071], [6.314, 6.33, 11.286], [6.376, 3.907, 11.432], [4.43, 0.134, 11.366], [2.451, 4.129, 11.546], [0.539, 5.563, 12.382], [6.45, 1.624, 12.454], [2.411, 1.653, 12.666], [4.393, 5.571, 12.714], [0.48, 3.34, 13.453], [6.395, 7.269, 13.441], [2.375, 7.095, 13.301], [4.455, 3.149, 13.38], [6.206, 4.737, 14.24], [4.209, 0.812, 14.071], [2.666, 4.758, 14.156], [0.653, 0.798, 14.252], [2.435, 2.444, 15.194], [4.426, 6.392, 15.198], [6.377, 2.125, 14.99], [0.496, 6.033, 14.968], [6.715, -0.149, 15.958], [0.156, 3.755, 15.958], [2.215, -0.153, 15.97], [4.64, 3.768, 15.971], [4.429, 1.107, 16.679], [6.353, 5.406, 16.946], [0.511, 1.48, 16.964], [2.442, 5.031, 16.7], [0.722, 6.671, 17.7], [2.831, 2.748, 17.694], [4.044, 6.678, 17.707], [6.142, 2.762, 17.704], [6.35, 0.117, 18.436], [0.514, 4.018, 18.433], [2.447, 0.489, 18.696], [4.431, 4.403, 18.711], [2.241, 5.669, 19.41], [4.65, 1.754, 19.437], [6.716, 5.67, 19.412], [0.141, 1.752, 19.46], [0.499, 7.305, 20.369], [2.43, 3.044, 20.193], [4.43, 6.984, 20.202], [6.364, 3.418, 20.458]]}}], "notes_on_the_results": {"notes": ["at this strain the contact's ideal crystal is unstable, and distorts in the cell as it does in the bulk; the interface energy is rough, since a thin film needn't distort just as that bulk does, and each 0.03 eV an atom between them is worth about 0.3 J/m², or 27% of a typical 1 J/m²", "in 1 of its 3 cells the two crystals have mixed, so the interface isn't abrupt: the barrier there is that of the mixed layer found, and not of the contact's own crystal and face, and the interface energy includes the heat of that reaction, as far as this thin cell and short search let it go", "the search could add or remove atoms at the chemical potentials given, as if from a reservoir, and the interface energy includes what that gained; had the two crystals been their only source, with pure elements left over, the same cells would give 0.40 J/m², or less if those elements reacted in turn"]}, "run_times": ["structure search with the learned potential PET-MAD, 8 runs (129 to 205 atoms): 519 to 1,769 s each on 16 vCPUs (AMD EPYC, Intel Xeon).", "r²SCAN relaxation in our DFT code, 3 runs (132 to 180 atoms): 204 to 509 s each on 16 vCPUs (AMD EPYC).", "r²SCAN single point in our DFT code (143 atoms): 801 s on 16 vCPUs (AMD EPYC).", "r²SCAN single point in our DFT code (180 atoms): 296 s on 60 vCPUs (Intel Xeon).", "r²SCAN single point in our DFT code (132 atoms): 209 s on 16 vCPUs (AMD EPYC).", "r²SCAN single points of the bulk references in our DFT code (2 atoms): 5 s on 16 vCPUs (Intel Xeon).", "relaxation of the strained bulk contact with the learned potential PET-MAD, 3 runs (2 atoms): 10 to 13 s each on 4 vCPUs (AMD EPYC).", "relaxations of a shaken bulk supercell with the learned potential PET-MAD, 3 runs (48 to 80 atoms): 64 to 83 s each on 16 vCPUs (AMD EPYC).", "r²SCAN relaxation of a bulk supercell of the contact in our DFT code, 3 runs (48 to 80 atoms): 65 to 288 s each on 16 vCPUs (AMD EPYC, Intel Xeon).", "r²SCAN single point of a bulk supercell of the contact in our DFT code, 6 runs (48 to 80 atoms): 26 to 216 s each on 16 vCPUs (AMD EPYC, Intel Xeon)."]}